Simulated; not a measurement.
{"formula": "Y3RhPtIn3Ge", "space_group": "P-6", "property": "electric field gradients and quadrupole couplings", "method": {"name": "r²SCAN", "program": "dft", "known_error": "These runs use's own PAW data, which differ from the ground state's."}, "notes": ["The gradients are for atoms at rest. Vzz is the tensor's principal value of largest size. A coupling is the size of eQVzz/h, for the isotope's tabulated quadrupole moment Q (Stone, IAEA, INDC(NDS)-0833, 2021).", "Spin–orbit coupling is left out, which can move the gradients at and beside Pt and In. In our tests it moved some heavy elements' by next to nothing, and Bi's in Bi₂Se₃ by over half.", "We haven't compared a gradient at Pt with measurement, so the known error doesn't cover it."], "caution": "Some of these results are doubtful; see the notes after them.", "structure": {"cell": {"a": 7.447, "c": 4.086}, "sites": [["Y", "3j", 0.0057, 0.412, 0], ["Rh", "1a", 0, 0, 0], ["Pt", "1d", "1/3", "2/3", 0.5], ["In", "3k", 0.0098, 0.7566, 0.5], ["Ge", "1f", "2/3", "1/3", 0.5]], "relaxed_in": "r²SCAN", "starting_structure": "a calculated one from the Open Quantum Materials Database"}, "values": {"sites": {"Y": {"Vzz_1e21_V_per_m2": -1.77, "asymmetry": 0.74}, "Rh": {"Vzz_1e21_V_per_m2": 5.57, "asymmetry": 0.0}, "Pt": {"Vzz_1e21_V_per_m2": 32.9, "asymmetry": 0.0, "Vzz_axis": "along c"}, "In": {"Vzz_1e21_V_per_m2": 11.8, "asymmetry": 0.01, "isotope": "115In", "quadrupole_coupling_size_MHz": 221, "highest_NQR_line_MHz": 36.8}, "Ge": {"Vzz_1e21_V_per_m2": -10.6, "asymmetry": 0.0, "isotope": "73Ge", "quadrupole_coupling_size_MHz": 50.1, "highest_NQR_line_MHz": 8.35}}}, "ground_state": {"method": "r²SCAN", "program": "dft", "energy_above_hull_meV_per_atom": 0, "magnetic_order": "none"}, "notes_on_the_results": {"notes": ["By Löwdin's projections in the DFT code, Pt's d orbitals hold 9.02 electrons, and dxy + dx²−y² − (dxz + dyz)/2 − dz² is 0.00, with z along the axis of Vzz. These counts move charge from anions to cations, so they compare only between sites with like neighbours, and to about 0.03 electron. A positive imbalance makes Vzz more positive, but uneven p orbitals, which aren't counted, often outweigh it.", "The gradient at Pt is what is left of large parts that cancel.", "At Y, Rh, In and Ge, a coarser mesh of k-points may change the gradient by up to a quarter, or by 0.04 × 10²¹ V/m² where it is small."]}, "run_times": {"this_property": ["r²SCAN single point with electric field gradients (9 atoms, 2,420 k-points): 93 s on 4 vCPUs (Intel Xeon).", "r²SCAN single point with electric field gradients on a coarser k-mesh as a check (9 atoms, 1,200 k-points): 1.9 min on 4 vCPUs (Intel Xeon).", "r²SCAN single point (9 atoms, 588 k-points): 41 s on 4 vCPUs (AMD EPYC).", "Together these used 17 vCPU-minutes."]}}